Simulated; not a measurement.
{"formula": "Ag6Ga8Sn", "space_group": "R-3", "property": "plasma frequency and Fermi velocity", "method": {"name": "r²SCAN", "program": "The DFT code and BoltzTraP2 26.3.1", "known_error": "In our tests on 28 metals, its plasma frequencies missed the measured ones by 13% in the median and were mostly too high, most of all in the magnets Fe and FeSn, at 1.7 and 2.6 times the measured."}, "notes": ["BoltzTraP2 interpolated the bands from 2892 irreducible k-points. The sums over the Fermi surface are at 300 K, without spin–orbit coupling. The plasma frequency is Drude's, unscreened. All electrons are taken to have one mean free path λ, which isn't calculated. Correlations that make electrons heavier are left out.", "The remaining notes are on the crystal's structure and ground state.", "r²SCAN puts grey tin, the reference for Sn, about 0.1 eV per atom too far below white tin, the metal (against the real difference in Mehl et al., arXiv:2010.07168). So a metal's formation energy can be about 0.1 eV too high for each Sn atom, as our fit to measured intermetallics also finds, with a wide scatter. That changes its energy above the hull only where elemental Sn is a competing phase."], "values": {"plasma_frequency_eV": 5.52, "rms_fermi_velocity_1e5_m_per_s": 7.77, "resistivity_times_mean_free_path_1e-16_ohm_m2": 13.7, "lowest_plasma_frequency_eV": 4.02, "highest_plasma_frequency_eV": 6.13, "resistivity_times_mean_free_path_along_best_axis_1e-16_ohm_m2": 11.7, "resistivity_times_mean_free_path_along_worst_axis_1e-16_ohm_m2": 21.3}, "structure": {"cell": {"a": 7.813, "c": 15.639}, "sites": [["Ag", "18f", 0.0416, 0.2335, 0.6446], ["Ga", "6c", 0, 0, 0.2133], ["Ga", "18f", 0.0049, 0.6759, 0.5245], ["Sn", "3a", 0, 0, 0]], "relaxed_in": "r²SCAN", "starting_structure": "a calculated one from the Alexandria database"}, "ground_state": {"method": "r²SCAN", "program": "dft", "energy_above_hull_meV_per_atom": 88, "magnetic_order": "none"}, "notes_on_the_results": {"notes": ["The plasma frequency is 6.13 eV in the ab plane and 4.02 along c, with a root mean square of 5.52. On their own k-mesh, these sums have 0.35 states per eV and atom at the Fermi level.", "The resistivity times λ is 11.7 × 10⁻¹⁶ Ω m² in the ab plane and 21.3 along c, with a harmonic mean of 13.7."]}, "run_times": {"this_property": ["r²SCAN single point with band energies, 12 runs (15 atoms, 162 k-points): from 9 s (bands at 56 k-points) to 1.8 min (bands at 964 k-points) on 16 vCPUs, summing to 8.4 min.", "BoltzTraP2, band interpolation and Boltzmann transport, 5 runs (15 atoms, 6 bands): from 5 s (56 irreducible k-points) to 46 s (2,892 irreducible k-points) on 4 vCPUs (Intel Xeon), summing to 87 s.", "Together these used 2.3 vCPU-hours."]}}